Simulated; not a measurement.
{"material": "amorphous SiO₂/largely crystalline HfO₂ with an oxide layer of 50% Hg and 50% Sn", "family": "dipole layers between amorphous silica and largely crystalline hafnia", "design": {"dopant": "Hg", "codopant": "Sn", "share": 50}, "added_cations_1e14_per_cm2": {"Hg": 3.63, "Sn": 3.63}, "method": "Learned potentials made this structure. NEP89 quenched the two films, and PET-MAD relaxed them, and then, with every mass set to 25 u, melted the middle of the stack at 5000 K, held it at 3200 K for 4.5 ps, cooled it to 1400 K in 9 ps and then to 100 K, and relaxed it. r²SCAN at 500 eV (PAW, Γ point, dipole correction) then relaxed it for up to 12 steps, towards 0.12 eV/Å. Atoms tagged 0 stayed where the potentials put them, and those tagged 2 moved as one body. The undoped stacks' and crystalline oxides' values were calculated beforehand in the DFT code, with the same PAW files. A threshold shift is the vacuum step of a blank, which is the same stack with a layer of HfO₂, less this stack's.", "check_against_measurements": "This method missed its check: for six elements, differences between mean shifts were 0.32 V off, where 0.25 was allowed and predicting no change gives 0.44. That supports a large change's direction, and not its size. The other quantities are unchecked. No measured shift was compared for Hg. No measured shift was compared for Sn.", "limits": "There is no silicon channel, gate metal or fixed charge, and the layer was put at the interface by hand. The potentials have no explicit long-range electrostatics. PET-MAD's energies favour large dipoles more than r²SCAN's do, so it probably exaggerates differences between layers. The slab's free faces can set its gap. The melt's height is fixed by an assumed volume for each oxide, which the added thickness mostly repeats.", "note": "This is one small glass. Its step scatters from glass to glass by 0.6 to 1.2 V, depending on the layer, so only the mean of many is a prediction. A state's shares are as the DFT code divides it among the atoms, and another division would give other shares.", "zero_of_the_shifts": "The blank only adds HfO₂ to HfO₂, which should shift nothing, yet its vacuum step lies 0.26 ± 0.05 V from that of the stack with no layer, for an unknown cause. So the zero of these shifts is unsure by about that much, and those from the blank were mostly more negative than the measured ones.", "threshold_shift_of_all_cells_V": {"mean": -0.387, "standard_error": 0.074, "cells": 104, "mean_from_the_stack_with_no_layer": -0.126}, "r2SCAN": {"vacuum_step_hafnia_less_silica_eV": -2.017, "slab_gap_eV": 2.479, "highest_filled_state_shares": {"O": 0.8, "Si": 0.03, "Hf": 0.01, "Hg": 0.16, "Sn": 0.0}, "lowest_empty_state_shares": {"O": 0.48, "Si": 0.02, "Hf": 0.05, "Hg": 0.42, "Sn": 0.04}, "threshold_shift_V": 0.493, "largest_force_left_eV_per_angstrom": 2.221, "dopants": {"Hg": {"effective_coordination_number": 2.21, "oxygen_bond_angstrom": 2.018, "share_of_its_oxygens_on_Si": 0.33, "share_of_its_oxygens_on_Hf": 0.56}, "Sn": {"effective_coordination_number": 5.32, "oxygen_bond_angstrom": 2.041, "share_of_its_oxygens_on_Si": 0.25, "share_of_its_oxygens_on_Hf": 0.7}}, "Si_O_Si_bridges": 42, "oxygens_on_one_Si": 12, "O_O_bonds": 0}, "structure_from_the_learned_potentials": {"cell_angstrom": [10.5, 10.5, 29.0], "elements": "O Si Si O O O Si O O O O Si O Si Si O Si Si O O O Si Si O O O O O O O O O Si O O O Si Si O O O Si O O O O Si O Si O Si O O O O Si O O Si Si O O Si Si O O Si O Si O O O Hf O O Hf O O Hf O O O Hf Hf Hf O O Hf O O Hf O O Hf O O O Hf O O O O O O Hf Hf O O O O O O O O O O O Hf Hf O O O O O O Hf Hf O O Hf O O Hf Hf Hf O O O O Hf O Hf Hf Hf O O Hg Sn O O O Sn Hg Hg O O Hg Sn Sn O O O O O", "tags": "11011110011110101111101110110111100101000000001100000110011111001001000012212211222112212211122211111112211121121222122111212212221122222111122111111111111111111111", "positions_angstrom": [[1.599, 2.482, 9.369], [1.633, 8.06, 9.314], [0.545, 3.571, 8.737], [8.918, 1.353, 13.101], [0.041, 4.59, 9.863], [6.462, 2.422, 12.139], [6.266, 6.675, 12.904], [4.433, 6.752, 5.15], [5.133, 9.379, 5.646], [7.958, 9.149, 9.747], [4.857, 5.515, 9.353], [10.048, 6.059, 10.348], [10.117, 6.038, 11.941], [8.955, 9.348, 6.787], [7.051, 9.683, 16.294], [5.259, 4.156, 5.206], [9.803, 4.759, 12.926], [6.924, 9.07, 11.008], [9.859, 5.371, 14.441], [4.243, 1.504, 9.668], [8.387, 4.198, 12.342], [8.358, 6.497, 8.04], [1.849, 9.965, 11.774], [3.411, 3.452, 11.094], [0.426, 3.609, 12.798], [4.256, 7.725, 7.587], [8.635, 6.334, 9.617], [0.3, 7.382, 9.851], [6.817, 6.023, 7.964], [6.016, 5.14, 12.357], [6.575, 7.625, 11.57], [7.88, 9.896, 12.118], [5.582, 0.633, 9.365], [9.848, 2.943, 7.763], [9.446, 10.3, 8.001], [0.259, 10.01, 12.28], [4.066, 5.213, 5.584], [2.874, 2.118, 10.403], [5.896, 3.523, 7.616], [5.955, 1.586, 5.691], [10.474, 4.151, 5.473], [6.244, 3.152, 6.07], [1.408, 8.662, 7.824], [2.59, 8.597, 5.583], [10.284, 9.016, 5.861], [8.441, 7.936, 7.36], [6.912, 3.915, 11.689], [9.468, 0.751, 10.451], [6.064, 0.06, 6.304], [7.864, 3.404, 5.884], [1.165, 8.214, 6.291], [2.559, 4.74, 5.136], [1.379, 4.453, 7.64], [7.185, 1.113, 9.28], [2.309, 1.002, 11.464], [1.242, 4.994, 6.088], [0.971, 6.608, 6.119], [2.634, 6.779, 9.286], [9.359, 0.273, 12.002], [8.509, 0.139, 9.304], [5.43, 9.645, 16.045], [6.856, 4.096, 10.027], [9.262, 3.897, 6.548], [3.867, 6.323, 8.377], [5.628, 9.919, 10.479], [5.434, 0.229, 7.804], [4.122, 8.143, 5.989], [2.023, 9.23, 10.323], [6.134, 4.733, 8.678], [9.126, 5.378, 7.19], [7.634, 10.082, 6.147], [3.843, 5.244, 7.183], [1.454, 5.91, 15.86], [5.484, 7.737, 22.047], [5.483, 10.46, 21.853], [4.068, 8.915, 14.297], [8.984, 7.736, 22.045], [7.236, 5.25, 23.808], [8.834, 5.15, 19.691], [7.23, 4.191, 19.258], [8.986, 10.46, 21.854], [0.233, 2.81, 23.858], [8.984, 3.957, 23.435], [0.542, 2.813, 17.967], [8.565, 6.474, 15.583], [3.733, 5.251, 23.808], [8.982, 2.486, 22.045], [5.615, 5.318, 19.706], [3.733, 8.059, 23.86], [7.233, 2.809, 23.864], [0.129, 7.818, 18.334], [0.166, 6.5, 20.186], [3.909, 9.545, 18.694], [8.985, 9.206, 23.437], [0.234, 8.059, 23.86], [0.234, 0.001, 23.811], [5.804, 1.991, 14.836], [1.832, 5.358, 19.771], [3.044, 10.463, 15.309], [5.37, 10.146, 13.42], [3.64, 6.325, 20.115], [6.228, 8.818, 19.897], [2.213, 3.667, 18.926], [0.233, 5.251, 23.808], [1.984, 3.956, 23.435], [8.994, 0.36, 19.326], [3.114, 7.572, 16.118], [7.3, 6.535, 20.262], [7.234, 10.499, 23.811], [1.847, 8.361, 19.336], [7.296, 1.076, 20.192], [8.985, 5.21, 21.851], [9.382, 1.729, 17.956], [1.984, 10.459, 21.853], [5.484, 5.211, 21.852], [5.484, 2.486, 22.048], [8.918, 6.482, 18.167], [5.484, 3.957, 23.435], [7.233, 6.622, 22.335], [5.261, 1.275, 17.92], [9.068, 8.784, 19.306], [10.428, 4.005, 19.46], [1.984, 2.485, 22.046], [10.472, 7.277, 16.258], [3.734, 2.81, 23.861], [3.733, 1.37, 22.336], [5.568, 0.077, 19.594], [7.234, 8.058, 23.862], [1.983, 5.21, 21.852], [1.984, 9.206, 23.436], [3.777, 2.88, 16.509], [3.707, 1.085, 20.185], [0.233, 6.621, 22.334], [5.485, 9.207, 23.437], [0.232, 1.371, 22.335], [1.983, 7.737, 22.044], [3.734, 0.0, 23.812], [7.59, 5.068, 16.462], [2.351, 5.609, 14.208], [1.999, 10.363, 19.524], [7.536, 6.745, 13.912], [7.233, 1.371, 22.337], [3.733, 6.622, 22.334], [7.328, 7.906, 18.6], [7.578, 8.124, 16.449], [0.281, 0.923, 20.187], [6.614, 3.581, 15.721], [4.47, 1.051, 16.031], [4.655, 3.688, 19.695], [5.436, 6.759, 18.206], [7.784, 0.04, 15.172], [6.912, 0.909, 13.487], [0.717, 0.28, 16.034], [0.517, 2.154, 14.3], [2.063, 1.322, 18.073], [4.96, 7.232, 13.643], [2.888, 4.53, 12.66], [3.746, 2.502, 18.491], [3.572, 7.679, 18.083], [2.666, 9.171, 12.891], [1.851, 6.284, 17.955], [7.28, 10.062, 17.9], [0.767, 4.127, 16.523], [0.412, 9.801, 17.934]]}, "structure_after_r2SCAN": {"cell_angstrom": [10.5, 10.5, 29.0], "elements": "O Si Si O O O Si O O O O Si O Si Si O Si Si O O O Si Si O O O O O O O O O Si O O O Si Si O O O Si O O O O Si O Si O Si O O O O Si O O Si Si O O Si Si O O Si O Si O O O Hf O O Hf O O Hf O O O Hf Hf Hf O O Hf O O Hf O O Hf O O O Hf O O O O O O Hf Hf O O O O O O O O O O O Hf Hf O O O O O O Hf Hf O O Hf O O Hf Hf Hf O O O O Hf O Hf Hf Hf O O Hg Sn O O O Sn Hg Hg O O Hg Sn Sn O O O O O", "tags": "11011110011110101111101110110111100101000000001100000110011111001001000012212211222112212211122211111112211121121222122111212212221122222111122111111111111111111111", "positions_angstrom": [[1.606, 2.514, 9.395], [1.647, 8.076, 9.299], [0.545, 3.571, 8.737], [8.965, 1.436, 13.07], [0.05, 4.618, 9.868], [6.415, 2.471, 11.928], [6.116, 6.784, 12.724], [4.433, 6.752, 5.15], [5.133, 9.379, 5.646], [7.923, 9.256, 9.736], [4.852, 5.5, 9.358], [10.05, 6.091, 10.332], [9.997, 6.099, 11.939], [8.955, 9.348, 6.787], [6.744, 10.066, 16.052], [5.259, 4.156, 5.206], [9.661, 4.824, 12.882], [6.857, 9.21, 10.956], [9.564, 5.364, 14.448], [4.272, 1.698, 9.628], [8.258, 4.214, 12.376], [8.358, 6.497, 8.04], [1.836, 10.016, 11.678], [3.341, 3.506, 11.216], [0.331, 3.729, 12.888], [4.256, 7.725, 7.587], [8.642, 6.384, 9.618], [0.333, 7.416, 9.915], [6.817, 6.023, 7.964], [5.917, 5.221, 12.24], [6.428, 7.757, 11.436], [7.839, 10.04, 12.092], [5.58, 0.783, 9.308], [9.848, 2.943, 7.763], [9.446, 10.3, 8.001], [0.254, 10.088, 12.236], [4.066, 5.213, 5.584], [2.886, 2.194, 10.415], [5.896, 3.523, 7.616], [5.955, 1.586, 5.691], [10.474, 4.151, 5.473], [6.244, 3.152, 6.07], [1.408, 8.662, 7.824], [2.59, 8.597, 5.583], [10.284, 9.016, 5.861], [8.441, 7.936, 7.36], [6.844, 4.006, 11.602], [9.435, 0.856, 10.414], [6.064, 0.06, 6.304], [7.864, 3.404, 5.884], [1.165, 8.214, 6.291], [2.559, 4.74, 5.136], [1.379, 4.453, 7.64], [7.195, 1.231, 9.197], [2.364, 1.03, 11.449], [1.242, 4.994, 6.088], [0.971, 6.608, 6.119], [2.644, 6.794, 9.296], [9.367, 0.346, 11.941], [8.49, 0.226, 9.249], [5.122, 10.082, 15.786], [6.921, 4.139, 9.983], [9.262, 3.897, 6.548], [3.867, 6.323, 8.377], [5.606, 10.115, 10.464], [5.434, 0.229, 7.804], [4.122, 8.143, 5.989], [2.024, 9.309, 10.235], [6.134, 4.733, 8.678], [9.126, 5.378, 7.19], [7.634, 10.082, 6.147], [3.843, 5.244, 7.183], [0.845, 5.5, 15.669], [5.024, 8.206, 21.695], [5.023, 10.93, 21.501], [3.956, 8.998, 14.147], [8.524, 8.206, 21.693], [6.776, 5.72, 23.456], [8.373, 5.527, 19.384], [6.736, 4.533, 19.195], [8.526, 10.929, 21.502], [-0.227, 3.279, 23.506], [8.524, 4.427, 23.083], [-0.038, 2.645, 18.022], [8.211, 6.729, 15.445], [3.273, 5.721, 23.456], [8.522, 2.956, 21.693], [5.185, 5.748, 19.392], [3.273, 8.529, 23.508], [6.774, 3.278, 23.511], [-0.322, 8.114, 17.861], [-0.17, 6.811, 19.783], [3.629, 9.722, 18.833], [8.525, 9.676, 23.085], [-0.225, 8.528, 23.508], [-0.225, 0.471, 23.458], [5.468, 2.275, 14.442], [1.408, 5.511, 19.39], [2.758, 10.895, 14.663], [5.287, 10.196, 13.221], [3.145, 6.809, 19.754], [6.341, 9.476, 19.826], [1.616, 3.57, 18.995], [-0.227, 5.721, 23.456], [1.525, 4.426, 23.082], [8.358, 0.602, 19.229], [3.013, 8.408, 16.009], [6.89, 6.974, 19.917], [6.774, 10.969, 23.458], [1.384, 8.788, 18.72], [6.775, 1.667, 19.902], [8.526, 5.68, 21.498], [8.705, 1.91, 17.805], [1.525, 10.929, 21.501], [5.025, 5.68, 21.5], [5.025, 2.955, 21.696], [8.415, 6.849, 17.816], [5.025, 4.427, 23.083], [6.774, 7.091, 21.982], [4.722, 1.601, 17.594], [8.824, 9.133, 18.952], [9.934, 4.416, 18.897], [1.525, 2.955, 21.693], [10.187, 7.207, 15.986], [3.274, 3.279, 23.509], [3.274, 1.84, 21.984], [5.18, 0.494, 19.339], [6.775, 8.528, 23.51], [1.523, 5.68, 21.5], [1.524, 9.676, 23.084], [3.159, 3.095, 16.046], [3.311, 1.56, 19.866], [-0.227, 7.09, 21.982], [5.025, 9.677, 23.085], [-0.227, 1.84, 21.983], [1.524, 8.207, 21.692], [3.274, 0.47, 23.459], [7.194, 5.298, 16.247], [2.201, 5.679, 14.357], [1.78, 10.665, 19.386], [7.418, 6.906, 13.679], [6.773, 1.841, 21.984], [3.274, 7.091, 21.982], [6.953, 8.329, 18.344], [7.241, 8.501, 16.142], [-0.142, 1.244, 19.721], [6.266, 3.895, 15.296], [4.133, 1.415, 15.624], [3.951, 4.491, 18.666], [5.123, 7.29, 17.988], [7.529, 0.501, 15.035], [6.712, 1.047, 13.269], [1.102, -0.228, 15.691], [-0.264, 2.432, 14.612], [1.662, 1.313, 17.75], [4.829, 7.313, 13.531], [2.726, 4.566, 12.769], [3.183, 2.821, 18.024], [3.158, 7.95, 17.91], [2.582, 9.113, 12.757], [1.637, 6.272, 17.52], [6.845, 10.432, 17.652], [0.316, 3.558, 16.197], [-0.327, 9.878, 16.895]]}, "run_times": ["melt and quench of 2 cells with the learned potential PET-MAD, 64 runs (164 atoms): 2,399 to 5,592 s each on 4 vCPUs (AMD EPYC, Intel Xeon).", "r²SCAN relaxation, 123 runs (164 atoms): 128 to 1,615 s each on 16 vCPUs (AMD EPYC, Intel Xeon).", "HSE06 single point, 4 runs (164 atoms): 412 to 1,012 s each on 16 vCPUs (AMD EPYC, Intel Xeon)."]}